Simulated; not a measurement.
{"formula": "NaFeCmWO6", "space_group": "P2_1", "property": "band gap", "method": {"name": "HSE06, without phonons or spin–orbit coupling, but for the values that name the coupling", "program": "dft", "known_error": "We have no test on such magnets, and in our tests on four magnetic dioxides of actinides HSE06 missed the measured gap by 0.3 eV on average."}, "notes": ["Whether the gap is direct is judged in the zone of the magnetic cell, which is twice as large as the crystal's primitive cell and folds its bands.", "That is with the moments along c, and is only an estimate, since a magnet's band edges may be other states in the two methods.", "The remaining notes are on the crystal's structure and ground state.", "Nearly all the compounds of Cm from which the hull is built are copies of like elements' compounds, so a missing competing phase is likelier than usual.", "r²SCAN+U can choose the wrong magnetic order, or give one to a crystal that really has none."], "caution": "The crystal's structure or ground state is in some doubt; see the notes after the results.", "values": {"band_gap_eV": 2.4, "gap_type": "direct", "least_direct_gap_eV": 2.4, "band_gap_with_spin_orbit_eV": 2.32, "sizes_of_the_largest_moments_within_atomic_spheres_μB": {"Cm": 6.41, "Fe": 3.44}}, "structure": {"cell": {"a": 5.455, "b": 5.533, "c": 7.96, "beta": 90.38}, "sites": [["Na", "2a", 0.2508, 0, 0.4991], ["Fe", "2a", 0.2508, 0.5377, 0.2559], ["Cm", "2a", 0.262, 0.0804, 0.0004], ["W", "2a", 0.2393, 0.5298, 0.7336], ["O", "2a", 0.0465, 0.2147, 0.2797], ["O", "2a", 0.0765, 0.2341, 0.7124], ["O", "2a", 0.1561, 0.5, 0.9889], ["O", "2a", 0.3293, 0.5633, 0.5157], ["O", "2a", 0.4441, 0.7974, 0.8102], ["O", "2a", 0.4702, 0.8245, 0.1954]], "relaxed_in": "r²SCAN+U (U = 2.5 eV on Fe and 3 eV on W)", "starting_structure": "a guess, made by putting other elements into another crystal's structure, with its cell estimated from like compounds, by learned potentials and a fit to DFT's volumes"}, "ground_state": {"method": "r²SCAN+U", "program": "dft", "energy_above_hull_meV_per_atom": 0, "band_gap_eV": 1.99, "band_gap_with_spin_orbit_eV": 1.91, "magnetic_order": "antiferromagnetic"}, "notes_on_the_results": {"notes": ["The gap with spin–orbit coupling is HSE06's, less the 0.08 eV that the coupling takes from the gap in r²SCAN+U on this structure.", "The remaining notes are on the crystal's structure and ground state.", "The lowest calculated mixture of competing phases rests on the fitted energy of Fe, with which that metal's compounds are usually off by 0.1 eV for each of its atoms, and seldom by over 0.3. Alloys and other metal-rich compounds of Fe are left out in r²SCAN+U, and one of them might lower the mixture."]}, "run_times": {"this_property": ["HSE06 single point (40 atoms, 16 k-points, spin-polarised): 49 min on 16 vCPUs (Intel Xeon).", "HSE06 single point (40 atoms, 16 k-points, spin-polarised): 14 min on 32 vCPUs (Intel Xeon).", "PBEsol+U single point, 2 runs (40 atoms, 9 k-points, spin-polarised): 51 s to 1.8 min each on 4 vCPUs (Intel Xeon).", "PBEsol+U search for the lowest filling of the orbitals (40 atoms, 9 k-points, spin-polarised, light settings): 4.1 min on 16 vCPUs (Intel Xeon).", "Together these used 22 vCPU-hours."]}}